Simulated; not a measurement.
{"material": "amorphous SiO₂/largely crystalline HfO₂ with an oxide layer of 75% Lu and 25% Gd", "family": "dipole layers between amorphous silica and largely crystalline hafnia", "design": {"dopant": "Lu", "codopant": "Gd", "share": 25}, "added_cations_1e14_per_cm2": {"Gd": 1.81, "Lu": 5.44}, "method": "Learned potentials made this structure. NEP89 quenched the two films, and PET-MAD relaxed them, and then, with every mass set to 25 u, melted the middle of the stack at 5000 K, held it at 3200 K for 4.5 ps, cooled it to 1400 K in 9 ps and then to 100 K, and relaxed it. r²SCAN in VASP at 420 eV (PAW, Γ point, dipole correction) then relaxed it for up to 12 steps, towards 0.12 eV/Å. Atoms tagged 0 stayed where the potentials put them, and those tagged 2 moved as one body. A threshold shift is the vacuum step of a blank, which is the same stack with a layer of HfO₂, less this stack's. The learned potential is poor for open 4f shells, so it melted Y in place of Gd, and only the DFT relaxation tells the two apart. There Gd is trivalent, with its 4f electrons held in the core, so their levels are left out of the gap. Our DFT code has no PAW file of Eu, Gd or Yb with 4f in the core, so VASP calculated these cells. The undoped ones are our DFT code's.", "check_against_measurements": "This method missed its check: for six elements, differences between mean shifts were 0.32 V off, where 0.25 was allowed and predicting no change gives 0.44. That supports a large change's direction, and not its size. The other quantities are unchecked. Measured with Gd alone, in other stacks: about −0.35 V from a cap of unknown dose, though +0.11 V without the gate's silicon overlayer (Caraveo-Frescas et al., Applied Physics Letters, 2012). No measured shift was compared for Lu.", "limits": "There is no silicon channel, gate metal or fixed charge, and the layer was put at the interface by hand. The potentials have no explicit long-range electrostatics. PET-MAD's energies favour large dipoles more than r²SCAN's do, so it probably exaggerates differences between layers. The slab's free faces can set its gap. The melt's height is fixed by an assumed volume for each oxide, which the added thickness mostly repeats.", "note": "This is one small glass. Its step scatters from glass to glass by 0.6 to 1.2 V, depending on the layer, so only the mean of many is a prediction. A state's shares are of its weight inside VASP's PAW spheres, and another division would give other shares.", "zero_of_the_shifts": "The blank only adds HfO₂ to HfO₂, which should shift nothing, yet its vacuum step lies 0.26 ± 0.05 V from that of the stack with no layer, for an unknown cause. So the zero of these shifts is unsure by about that much, and those from the blank were mostly more negative than the measured ones.", "threshold_shift_of_all_cells_V": {"mean": -0.373, "standard_error": 0.072, "cells": 128, "mean_from_the_stack_with_no_layer": -0.108}, "r2SCAN": {"vacuum_step_hafnia_less_silica_eV": -0.104, "slab_gap_eV": 3.809, "highest_filled_state_shares": {"O": 0.94, "Si": 0.0, "Hf": 0.06, "Gd": 0.0, "Lu": 0.0}, "lowest_empty_state_shares": {"O": 0.35, "Si": 0.11, "Hf": 0.25, "Gd": 0.1, "Lu": 0.2}, "threshold_shift_V": -0.894, "largest_force_left_eV_per_angstrom": 0.176, "dopants": {"Gd": {"effective_coordination_number": 5.38, "oxygen_bond_angstrom": 2.291, "share_of_its_oxygens_on_Si": 0.55, "share_of_its_oxygens_on_Hf": 0.55}, "Lu": {"effective_coordination_number": 4.94, "oxygen_bond_angstrom": 2.177, "share_of_its_oxygens_on_Si": 0.41, "share_of_its_oxygens_on_Hf": 0.64}}, "Si_O_Si_bridges": 40, "oxygens_on_one_Si": 16, "O_O_bonds": 0}, "structure_from_the_learned_potentials": {"cell_angstrom": [10.5, 10.5, 29.0], "elements": "O O Si Si Si Si O Si O O O Si O O O O O O O O Si Si Si Si O O O O O O O Si O O O O O O Si O Si O O O Si Si Si Si O O Si Si Si O O O Si O O O O O O Si Si Si O O O O O O Hf O O O Hf O Hf O O Hf Hf O Hf O O O O Hf O Hf Hf O O O O O O O O O O O O O O O O Hf O O Hf Hf O Hf O O O O Hf Hf Hf O Hf Hf Hf Hf O O O O O O Hf O O O O Hf Hf O O Hf Gd Lu O Lu O O O O O Lu O O Lu Lu O O Lu O Gd O", "tags": "01000011111001110101001001000010001001101101101111101111101100010011000011211122222122212221112211222121211111121222211212121221121122211211212111111111111111111111", "positions_angstrom": [[1.488, 1.186, 6.86], [3.698, 1.508, 9.746], [5.208, 3.607, 6.204], [2.001, 6.512, 8.425], [0.108, 1.765, 7.554], [2.524, 10.424, 6.634], [9.927, 0.616, 12.593], [4.318, 1.79, 19.217], [7.632, 9.613, 13.478], [3.841, 0.534, 12.239], [5.26, 0.642, 20.052], [10.142, 4.735, 7.854], [2.964, 9.984, 8.153], [7.381, 1.082, 9.604], [4.549, 9.582, 10.172], [4.999, 1.287, 17.761], [0.076, 7.246, 5.06], [1.138, 6.752, 12.572], [6.92, 10.474, 6.072], [4.466, 9.725, 14.554], [5.449, 0.636, 6.406], [6.545, 5.991, 6.345], [4.358, 4.497, 11.575], [3.738, 6.014, 6.069], [5.057, 3.62, 7.82], [6.619, 3.64, 9.795], [7.717, 6.801, 5.59], [5.443, 2.107, 5.727], [2.614, 6.814, 5.236], [1.752, 9.341, 5.702], [2.047, 7.149, 9.942], [5.653, 4.68, 8.883], [9.348, 0.839, 7.045], [1.266, 7.563, 7.428], [9.698, 10.422, 10.036], [9.539, 5.99, 7.034], [3.376, 6.123, 7.654], [3.045, 8.435, 12.086], [7.125, 8.621, 12.292], [9.103, 8.836, 6.175], [4.26, 9.482, 11.754], [0.163, 2.091, 9.162], [10.342, 3.314, 7.074], [7.747, 7.2, 12.735], [7.239, 2.368, 10.592], [9.23, 7.217, 5.989], [3.028, 1.597, 11.199], [3.637, 9.539, 15.966], [4.563, 5.083, 10.041], [9.298, 4.364, 9.184], [10.043, 3.27, 10.155], [4.172, 0.146, 9.031], [1.65, 7.742, 11.421], [3.347, 3.118, 11.683], [8.513, 0.788, 15.11], [0.667, 9.009, 11.425], [0.196, 0.056, 11.313], [7.96, 9.428, 8.269], [1.545, 0.992, 11.176], [7.544, 9.151, 10.833], [6.523, 4.466, 5.778], [3.907, 4.44, 5.641], [3.986, 0.092, 5.886], [8.138, 10.149, 9.709], [1.427, 7.761, 5.812], [8.323, 10.082, 6.843], [5.49, 8.646, 12.355], [3.41, 5.496, 12.431], [5.176, 6.732, 5.878], [1.083, 5.178, 8.465], [6.45, 5.825, 7.996], [5.37, 0.556, 8.026], [5.767, 2.961, 16.714], [5.831, 5.667, 20.223], [7.524, 4.281, 22.118], [9.753, 10.328, 20.271], [0.769, 1.071, 19.556], [7.787, 3.032, 17.266], [7.524, 8.062, 23.496], [0.529, 6.816, 21.915], [4.024, 4.287, 22.127], [5.774, 5.398, 22.401], [4.022, 8.065, 23.502], [10.268, 5.652, 17.549], [5.774, 0.154, 22.409], [0.524, 4.286, 22.127], [9.274, 1.516, 23.889], [6.497, 4.785, 15.93], [2.273, 1.521, 23.896], [4.024, 2.817, 23.52], [5.774, 1.518, 23.887], [0.524, 4.792, 19.284], [7.659, 6.596, 19.764], [10.418, 3.374, 16.197], [2.274, 9.214, 23.933], [2.274, 3.966, 23.94], [7.659, 5.951, 17.823], [2.727, 1.796, 19.275], [9.27, 3.962, 23.938], [0.527, 9.54, 22.117], [4.016, 1.568, 21.934], [9.297, 5.386, 20.241], [2.272, 6.771, 23.88], [6.734, 8.233, 18.884], [7.522, 1.564, 21.932], [9.277, 7.895, 19.474], [2.043, 2.971, 14.194], [5.437, 6.779, 14.767], [7.58, 8.306, 16.052], [1.909, 3.883, 16.031], [8.823, 5.96, 14.964], [4.012, 6.816, 21.916], [1.337, 6.946, 16.922], [0.526, 8.063, 23.501], [5.776, 9.209, 23.928], [2.274, 0.159, 22.414], [7.524, 9.536, 22.11], [4.582, 6.287, 17.774], [3.834, 3.237, 16.097], [4.022, 9.541, 22.117], [0.514, 8.528, 20.284], [0.524, 2.816, 23.521], [4.067, 5.212, 19.33], [9.275, 6.766, 23.869], [5.959, 10.017, 18.531], [9.274, 5.397, 22.401], [2.274, 5.404, 22.405], [6.126, 6.77, 16.663], [4.812, 3.376, 18.99], [5.777, 3.963, 23.939], [0.006, 0.229, 17.853], [1.912, 10.01, 20.228], [5.772, 6.769, 23.867], [0.526, 1.568, 21.934], [7.524, 2.814, 23.517], [1.904, 5.664, 15.124], [0.088, 2.926, 19.035], [9.273, 9.207, 23.926], [2.264, 5.225, 20.297], [8.349, 1.655, 13.287], [9.275, 0.153, 22.41], [4.934, 9.2, 16.975], [7.522, 6.81, 21.913], [8.758, 4.716, 16.509], [3.497, 7.099, 14.004], [6.618, 10.17, 15.338], [1.438, 7.588, 18.763], [9.042, 7.954, 14.507], [8.791, 2.718, 11.067], [6.744, 1.744, 12.013], [0.603, 3.848, 11.171], [5.826, 1.729, 15.155], [10.378, 8.122, 16.202], [3.707, 1.575, 14.568], [5.706, 4.295, 12.356], [2.772, 8.151, 15.902], [1.499, 4.58, 12.837], [9.315, 1.647, 16.833], [7.533, 0.122, 17.541], [8.373, 3.453, 13.994], [9.046, 9.027, 17.718], [2.176, 4.958, 17.8], [7.045, 5.215, 13.719], [2.814, 0.399, 16.073]]}, "structure_after_r2SCAN": {"cell_angstrom": [10.5, 10.5, 29.0], "elements": "O O Si Si Si Si O Si O O O Si O O O O O O O O Si Si Si Si O O O O O O O Si O O O O O O Si O Si O O O Si Si Si Si O O Si Si Si O O O Si O O O O O O Si Si Si O O O O O O Hf O O O Hf O Hf O O Hf Hf O Hf O O O O Hf O Hf Hf O O O O O O O O O O O O O O O O Hf O O Hf Hf O Hf O O O O Hf Hf Hf O Hf Hf Hf Hf O O O O O O Hf O O O O Hf Hf O O Hf Gd Lu O Lu O O O O O Lu O O Lu Lu O O Lu O Gd O", "tags": "01000011111001110101001001000010001001101101101111101111101100010011000011211122222122212221112211222121211111121222211212121221121122211211212111111111111111111111", "positions_angstrom": [[1.488, 1.186, 6.86], [3.712, 1.51, 9.738], [5.208, 3.607, 6.204], [2.001, 6.512, 8.425], [0.108, 1.765, 7.554], [2.524, 10.424, 6.634], [9.936, 0.657, 12.545], [4.589, 1.702, 19.126], [7.611, 9.72, 13.402], [3.874, 0.525, 12.228], [5.563, 0.56, 19.959], [10.142, 4.735, 7.854], [2.964, 9.984, 8.153], [7.427, 1.107, 9.591], [4.548, 9.572, 10.161], [5.282, 1.183, 17.676], [0.076, 7.246, 5.06], [1.088, 6.719, 12.541], [6.92, 10.474, 6.072], [4.609, 9.648, 14.49], [5.449, 0.636, 6.406], [6.545, 5.991, 6.345], [4.362, 4.497, 11.55], [3.738, 6.014, 6.069], [5.057, 3.62, 7.82], [6.631, 3.645, 9.78], [7.717, 6.801, 5.59], [5.443, 2.107, 5.727], [2.614, 6.814, 5.236], [1.752, 9.341, 5.702], [2.04, 7.164, 9.934], [5.653, 4.68, 8.883], [9.348, 0.839, 7.045], [1.266, 7.563, 7.428], [9.73, 10.398, 10.005], [9.539, 5.99, 7.034], [3.376, 6.123, 7.654], [3.043, 8.428, 12.071], [7.144, 8.656, 12.272], [9.103, 8.836, 6.175], [4.27, 9.461, 11.746], [0.161, 2.104, 9.165], [10.342, 3.314, 7.074], [7.826, 7.261, 12.702], [7.261, 2.384, 10.593], [9.23, 7.217, 5.989], [3.049, 1.597, 11.197], [3.819, 9.483, 15.926], [4.563, 5.092, 10.021], [9.321, 4.384, 9.201], [10.064, 3.287, 10.178], [4.172, 0.146, 9.031], [1.642, 7.728, 11.429], [3.366, 3.128, 11.628], [8.676, 0.715, 15.098], [0.655, 9.001, 11.458], [0.215, 0.053, 11.293], [7.96, 9.428, 8.269], [1.579, 0.96, 11.146], [7.537, 9.168, 10.801], [6.523, 4.466, 5.778], [3.907, 4.44, 5.641], [3.986, 0.092, 5.886], [8.157, 10.162, 9.699], [1.427, 7.761, 5.812], [8.323, 10.082, 6.843], [5.499, 8.573, 12.304], [3.416, 5.516, 12.376], [5.176, 6.732, 5.878], [1.083, 5.178, 8.465], [6.45, 5.825, 7.996], [5.37, 0.556, 8.026], [5.96, 2.924, 16.638], [6.093, 5.582, 20.089], [7.785, 4.242, 21.953], [9.993, 10.299, 20.152], [1.018, 0.981, 19.406], [7.962, 2.948, 17.15], [7.786, 8.023, 23.332], [0.79, 6.777, 21.75], [4.286, 4.248, 21.962], [6.036, 5.359, 22.236], [4.284, 8.026, 23.338], [10.48, 5.512, 17.374], [6.036, 0.115, 22.244], [0.786, 4.247, 21.962], [9.535, 1.477, 23.724], [6.676, 4.734, 15.861], [2.534, 1.482, 23.732], [4.285, 2.778, 23.356], [6.036, 1.479, 23.722], [0.766, 4.727, 19.137], [7.908, 6.511, 19.615], [10.597, 3.25, 16.061], [2.536, 9.174, 23.769], [2.535, 3.927, 23.775], [7.923, 5.858, 17.684], [2.995, 1.69, 19.174], [9.532, 3.923, 23.774], [0.788, 9.501, 21.952], [4.278, 1.529, 21.769], [9.556, 5.346, 20.082], [2.534, 6.732, 23.715], [6.879, 8.04, 18.623], [7.784, 1.525, 21.767], [9.434, 7.889, 19.34], [2.24, 2.929, 14.125], [5.66, 6.755, 14.747], [7.812, 8.253, 15.912], [2.084, 3.8, 15.969], [9.034, 5.904, 14.82], [4.274, 6.777, 21.752], [1.504, 6.845, 16.786], [0.787, 8.024, 23.337], [6.038, 9.17, 23.764], [2.536, 0.12, 22.25], [7.786, 9.497, 21.946], [4.806, 6.192, 17.69], [4.007, 3.133, 16.04], [4.284, 9.502, 21.952], [0.703, 8.461, 20.147], [0.785, 2.778, 23.356], [4.315, 5.134, 19.247], [9.537, 6.727, 23.704], [6.195, 9.909, 18.458], [9.536, 5.358, 22.236], [2.535, 5.364, 22.241], [6.37, 6.748, 16.66], [5.057, 3.295, 18.852], [6.039, 3.924, 23.775], [0.214, 0.127, 17.732], [2.129, 9.9, 20.044], [6.034, 6.73, 23.702], [0.787, 1.529, 21.769], [7.785, 2.776, 23.352], [2.056, 5.581, 15.039], [0.368, 2.847, 18.877], [9.534, 9.168, 23.762], [2.503, 5.159, 20.154], [8.35, 1.605, 13.324], [9.537, 0.114, 22.245], [5.156, 9.151, 16.886], [7.784, 6.771, 21.748], [8.939, 4.602, 16.326], [3.734, 7.111, 13.969], [6.79, 10.117, 15.34], [1.547, 7.475, 18.628], [9.24, 7.868, 14.379], [8.802, 2.752, 11.077], [6.758, 1.762, 12.008], [0.627, 3.847, 11.205], [6.019, 1.672, 15.073], [10.578, 8.024, 16.036], [3.886, 1.534, 14.54], [5.714, 4.306, 12.331], [2.956, 8.092, 15.884], [1.563, 4.583, 12.861], [9.499, 1.574, 16.806], [7.771, -0.011, 17.491], [8.456, 3.392, 14.054], [9.286, 8.931, 17.541], [2.391, 4.903, 17.68], [7.148, 5.209, 13.653], [3.019, 0.356, 16.044]]}, "run_times": ["melt and quench of 2 cells with the learned potential PET-MAD, 64 runs (164 atoms): 4,223 to 5,994 s each on 4 vCPUs (AMD EPYC).", "r²SCAN relaxation in VASP, 128 runs (164 atoms): 2,207 to 19,687 s each on 16 vCPUs (AMD EPYC, Intel Xeon).", "HSE06 single point in VASP, 4 runs (164 atoms): 1,446 to 2,193 s each on 16 vCPUs (AMD EPYC)."]}